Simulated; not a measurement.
{"property": "XPS core-level shifts at a defect", "host": "β-Si₃N₄", "formula": "Si3N4", "space_group": "P6_3/m", "defect": "C on a site of Si next to a vacancy of N", "symbol": "C_Si–v_N(-1)", "charge": -1, "series": ["Core-level shifts of C in β-Si₃N₄", "Core-level shifts of the host's atoms around a guest on a site of Si next to a vacancy of N in β-Si₃N₄"], "method": "Every value is calculated by DFT, and not measured, in the plane-wave PAW program VASP 6.6.1. The cell has 168 sites, on a lattice from r²SCAN in our DFT code, with one mean-value k-point, a cutoff of 410 eV and the PAW files C, N and Si_GW. The start is the lowest state of this charge in an earlier search of many sites, shapes and spins, in r²SCAN and HSE06. Its relaxation is in the meta-GGA r²SCAN, as a closed shell. That state's bonds, charges and core levels are used to choose at most three atoms, within 5.5 Å of the defect. On that structure, r²SCAN, the screened hybrid HSE06 and the GGA PBEsol give each one's binding energy as the difference of two total energies (ΔSCF), without and with a whole core hole. Its electron leaves the cell, the valence electrons relax, and the atoms and the other core electrons are held. The hole has no spin, and there is no spin–orbit coupling. Such an energy holds a constant of the PAW file, so only its shift is given, from a reference in the same supercell. Our own code aligns each cell with the perfect one by its far atoms' core levels, and takes out the potential of a charged defect's images, as Kumagai and Oba's point charges (Phys. Rev. B 89, 195205) in the crystal's calculated static permittivity. Bader charges are from critic2, with the smooth valence density summed in the whole density's basins, so they can differ from all-electron ones. The warm-ups start from neutral atoms' density, which in a charged cell draws a harmless warning from VASP's mixer (BRMIX).", "definitions": "A positive shift is to a higher binding energy. It's that between two peaks of one sample, with one Fermi level, in the limit of few defects. A defect that moves the Fermi level also moves all the peaks together, which isn't counted. A charged defect's own potential is counted, with no screening by free carriers or by a nearby defect of the other sign. The initial-state part is from the Kohn–Sham core level in the ground state, and the screening part is the rest, which is negative where the electrons screen the hole better than at the reference. The final state is the one that an SCF with a closed shell reached, and there are no satellites, widths or intensities. Few atoms lie beside a dilute defect, so a shift doesn't show that its peak could be seen. A small v is a vacancy.", "lab_check": "This method missed its lab check, whose mark was a mean miss of 25%. On 36 shifts of a host's atom with one or two known bonds changed, r²SCAN's mean miss was 0.63 eV, or 56% of the measured shifts' mean size (59% in HSE06 and 52% in PBEsol). Of the 34 that were measured at 0.3 eV or more, it gave 33 the right sign and 1 almost no shift, but it gave the smaller shift of Si–H in silicon the wrong sign. All are lines of O, C, Si, Ge or As, so no metal's line was checked, and none was measured at a lone defect in a bulk crystal. They are of the same bond at a surface, at an interface or in a film, where its strain, screening and charge differ. Our shift was too large in 13 of the 14 where our defect was charged (mostly O–H), and too small in 15 of the 22 where it was neutral. On 6 shifts between two forms of a guest, mostly in heavily doped or implanted samples, r²SCAN's mean miss was 2.55 eV (89%), with every sign right. Most of that miss is from two shifts in SiO₂ between forms of opposite charge, which it made about 2.5 times too large.", "known_error": "In our tests in r²SCAN, a cell about twice as large moved 35 shifts at 16 charged defects by a mean 0.02 eV (1.5% of their mean size) and at most 0.08, and 12 shifts at 6 neutral ones by a mean 0.04 eV (6%) and at most 0.15, at a deep defect in silicon. A cutoff of 600 eV with harder PAW files for the light elements moved 20 shifts by a mean 0.01 eV (0.7%). Like atoms' core levels in the perfect cells differ by up to 0.04 eV, and mostly by under 0.01, so a shift of under 0.1 eV means little. Searching 61 defects again, with three times the random moves, found a lower state at 7 of their 183 stable charges (4%).", "notes": ["Any electrons in the empty site are counted in its neighbours' Bader charges, and can be shared out unevenly among like atoms, so only their sum is reliable.", "In our tests on a few gas molecules, the frozen core of this PAW file for Si made Si 2p shifts about 10% larger than all-electron ΔSCF's in PySCF with bonds to F or Cl, and about 20% with bonds to O."], "lines": [{"line": "C 1s", "atom": "C1", "which": "the defect's own C", "neighbours_in_r²SCAN": "3 N at 1.55 to 1.56 Å", "Bader_charge_in_r²SCAN_e": 0.56, "against": "the line of C_Si(0) in the same crystal", "shift_eV": {"r²SCAN": -4.41, "HSE06": -4.51, "PBEsol": -4.15}, "agreement_between_methods": "The three methods agree on the sign. They span 0.36 eV, or 8% of their mean size.", "parts_in_r²SCAN_eV": {"initial_state": -4.06, "screening": -0.35}, "alignment_and_images_included_in_r²SCAN_eV": -0.46, "reference_sites_in_r²SCAN": [{"neighbours": "4 N at 1.52 to 1.54 Å", "Bader_charge_e": 1.2}]}, {"line": "N 1s", "atom": "N4", "which": "the N whose bonds the defect changes most, or one of several such, which is on or near a site of its own, 1.6 Å from the nearest part of the defect", "neighbours_in_r²SCAN": "1 C at 1.55 Å and 2 Si at 1.72 to 1.73 Å", "Bader_charge_in_r²SCAN_e": -1.91, "against": "the line of N on the same kind of site in the perfect crystal", "shift_eV": {"r²SCAN": -0.58, "HSE06": -0.57, "PBEsol": -0.48}, "shift_from_the_mean_line_of_all_its_sites_eV": {"r²SCAN": -0.88, "HSE06": -0.88, "PBEsol": -0.77}, "agreement_between_methods": "The three methods agree on the sign. They span 0.10 eV, or 18% of their mean size.", "parts_in_r²SCAN_eV": {"initial_state": -0.31, "screening": -0.27}, "alignment_and_images_included_in_r²SCAN_eV": -0.53, "reference_sites_in_r²SCAN": [{"share": 0.75, "neighbours": "3 Si at 1.73 to 1.74 Å", "Bader_charge_e": -2.31, "shift_from_the_mean_eV": 0.1}, {"is_this_atom's": true, "share": 0.25, "neighbours": "3 Si at 1.73 Å", "Bader_charge_e": -2.31, "shift_from_the_mean_eV": -0.3}]}, {"line": "Si 2p", "atom": "Si2", "which": "the Si whose bonds the defect changes most, or one of several such, which is on or near a site of its own, 1.5 Å from the nearest part of the defect", "neighbours_in_r²SCAN": "3 N at 1.78 to 1.79 Å and 1 Si at 2.48 Å", "Bader_charge_in_r²SCAN_e": 2.21, "against": "the line of Si in the perfect crystal", "shift_eV": {"r²SCAN": -1.12, "HSE06": -1.04, "PBEsol": -1.05}, "agreement_between_methods": "The three methods agree on the sign. They span 0.08 eV, or 7% of their mean size.", "parts_in_r²SCAN_eV": {"initial_state": -0.6, "screening": -0.52}, "alignment_and_images_included_in_r²SCAN_eV": -0.53, "reference_sites_in_r²SCAN": [{"neighbours": "4 N at 1.73 to 1.74 Å", "Bader_charge_e": 3.08}]}], "structure_in_r²SCAN": {"shape": "One C lies on a 4-fold site of Si, with 3 N at 1.55 to 1.56 Å. A 3-fold site of N is empty, 1.86 Å from the C. Of the host's other atoms, these have drawn together: Si–Si from 3.05 to 2.48 Å. The empty site of N is of kind 1 of 2, which has 3 Si at 1.73 to 1.74 Å in the perfect crystal.", "largest_force_eV_per_Å": 0.02, "triplet_above_the_closed_shell_at_this_structure_and_k_point_eV": 2.41, "nearest_and_most_shifted_atoms": {"columns": "atom, x, y and z (Å from the defect's middle), Bader charge (e), and initial-state shift (eV; C 1s, N 1s and Si 2p) from its own site in the perfect crystal, or for one of the defect's own atoms from its reference", "rows": ["C1 0.015 -0.521 -0.768 +0.56 -4.06", "Si2 0.022 -0.179 2.089 +2.21 -0.60", "Si3 -0.181 2.006 0.937 +2.30 -0.52", "N4 1.278 -1.424 -0.802 -1.91 -0.31", "N5 -0.011 0.348 -2.060 -1.92 -0.44", "N6 -1.248 -1.438 -0.757 -1.92 -0.27", "N7 -1.042 2.487 -0.558 -2.29 -0.32", "N8 -1.364 -1.307 2.160 -2.29 -0.37", "N9 1.358 -1.356 2.137 -2.29 -0.36", "N10 1.376 2.846 0.795 -2.30 -0.40", "Si11 0.021 -0.484 -3.567 +3.07 -0.76", "Si12 1.131 -3.131 -0.720 +3.07 -0.60", "N13 -1.053 2.733 2.288 -2.31 -0.69", "Si14 -0.199 2.069 -2.028 +3.06 -0.48", "Si15 2.892 -0.802 -0.702 +3.07 -0.51", "Si16 -2.109 -1.875 0.703 +3.06 -0.48", "N17 -0.010 0.549 3.724 -2.31 -0.86", "N18 -1.383 -1.491 -3.628 -2.32 -0.58", "Si19 -0.203 2.258 3.720 +3.08 -0.66", "Si20 0.016 -0.421 5.128 +3.08 -0.59"]}, "references": {"C_Si(0)": "One C lies on a 4-fold site of Si, with 4 N at 1.52 to 1.54 Å."}, "primitive_cell_Å": ["0.0000 0.0000 -2.9061", "3.8027 -6.5865 0.0000", "-7.6055 0.0000 0.0000"], "supercell_matrix": [[0, 2, 1], [0, 1, -1], [-4, -1, 0]], "nearest_image_Å": 13.2}, "run_times": ["r²SCAN relaxation in VASP, with core levels and a triplet's single point (167 atoms): 801 s on 16 vCPUs (AMD EPYC).", "r²SCAN relaxation of the perfect cell in VASP, with core levels and Bader charges (168 atoms): 447 s on 16 vCPUs (AMD EPYC).", "r²SCAN relaxation in VASP, with core levels, a triplet's single point and Bader charges (168 atoms): 821 s on 16 vCPUs (AMD EPYC).", "r²SCAN single point in VASP, and its Bader charges in critic2, 3 runs (167 to 168 atoms): 226 to 429 s each on 16 vCPUs (AMD EPYC, Intel Xeon).", "r²SCAN single points without a core hole and with each, in VASP, from a semilocal warm-up, 4 runs (167 to 168 atoms): 382 to 1,036 s each on 16 vCPUs (AMD EPYC).", "HSE06 single point without a core hole, in VASP, from a semilocal warm-up, 3 runs (167 to 168 atoms): 684 to 839 s each on 16 vCPUs (AMD EPYC, Intel Xeon).", "HSE06 single point with a core hole, in VASP, from a semilocal warm-up, 7 runs (167 to 168 atoms): 689 to 1,046 s each on 16 vCPUs (AMD EPYC, Intel Xeon).", "PBEsol single points without a core hole and with each, in VASP, from a semilocal warm-up, 4 runs (167 to 168 atoms): 148 to 462 s each on 16 vCPUs (AMD EPYC, Intel Xeon).", "PBEsol single point without a core hole, in VASP, from a semilocal warm-up (168 atoms): 168 s on 16 vCPUs (AMD EPYC)."]}